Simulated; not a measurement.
{"formula": "Sr2Pt4BiAs3", "space_group": "P-4m2", "property": "electric field gradients and quadrupole couplings", "method": {"name": "r²SCAN", "program": "dft", "known_error": "In our tests on 74 crystals, 83 quadrupole couplings of various elements lay typically 10% from the measured ones, and within 25% four times in five, though small ones can be far off."}, "notes": ["The gradients are for atoms at rest. Vzz is the tensor's principal value of largest size. A coupling is the size of eQVzz/h, for the isotope's tabulated quadrupole moment Q (Stone, IAEA, INDC(NDS)-0833, 2021, and for Bi arXiv:2503.19488). A site's number counts its element's sites in the structure's order. The gradients are calculated with harder PAW data than usual, which can change the gradients at elements other than Bi by about a tenth.", "Spin–orbit coupling is left out, which can move the gradients at and beside Pt and Bi. In our tests it moved some heavy elements' by next to nothing, and Bi's in Bi₂Se₃ by over half."], "caution": "Some of these results are doubtful; see the notes after them.", "structure": {"cell": {"a": 4.525, "c": 10.43}, "sites": [["Sr", "2g", 0, 0.5, 0.2356], ["Pt", "1a", 0, 0, 0], ["Pt", "1b", 0.5, 0.5, 0], ["Pt", "2g", 0, 0.5, 0.6467], ["Bi", "1c", 0.5, 0.5, 0.5], ["As", "1d", 0, 0, 0.5], ["As", "2g", 0, 0.5, 0.88]], "relaxed_in": "r²SCAN", "starting_structure": "a calculated one from the Alexandria database"}, "values": {"sites": {"Sr": {"Vzz_1e21_V_per_m2": 1.5, "asymmetry": 0.05, "isotope": "87Sr", "quadrupole_coupling_size_MHz": 11.1, "highest_NQR_line_MHz": 1.85}, "Pt1": {"Vzz_1e21_V_per_m2": null}, "Pt2": {"Vzz_1e21_V_per_m2": null}, "Pt3": {"Vzz_1e21_V_per_m2": null}, "Bi": {"Vzz_1e21_V_per_m2": -40.3, "asymmetry": 0.0, "Vzz_axis": "along c", "isotope": "209Bi", "quadrupole_coupling_size_MHz": 411, "highest_NQR_line_MHz": 68.5}, "As1": {"Vzz_1e21_V_per_m2": -5.5, "asymmetry": 0.0, "isotope": "75As", "quadrupole_coupling_size_MHz": 41.4, "highest_NQR_line_MHz": 20.7}, "As2": {"Vzz_1e21_V_per_m2": 1.28, "asymmetry": 0.18, "isotope": "75As", "quadrupole_coupling_size_MHz": 9.65, "highest_NQR_line_MHz": 4.85}}}, "ground_state": {"method": "r²SCAN", "program": "dft", "energy_above_hull_meV_per_atom": 130, "magnetic_order": "none"}, "notes_on_the_results": {"notes": ["In 10²¹ V/m², Vzz comes out as +6.12 (asymmetry 0.00) at Pt1, +4.84 (asymmetry 0.00) at Pt2 and −10.6 (asymmetry 0.13) at Pt3. That isn't given as a value, since it's what is left of large parts that cancel, on which our codes have disagreed.", "By Löwdin's projections, Bi's p orbital along the axis of Vzz holds 1.19 electrons, and the two across it 0.97 each on average. These counts move charge from anions to cations, so they compare only between sites with like neighbours, and to about 0.03 electron. In our tests such counts followed large changes of a gradient, but not always those of about 10%.", "At Sr, As1 and As2, a coarser mesh of k-points may change the gradient by up to a quarter, or by 0.04 × 10²¹ V/m² where it is small."]}, "run_times": {"this_property": ["r²SCAN single point with electric field gradients (10 atoms, 1,960 k-points, 800 eV cutoff): 1.9 min on 16 vCPUs (Intel Xeon).", "r²SCAN single point with electric field gradients (10 atoms, 864 k-points, 800 eV cutoff): 2.5 min on 4 vCPUs (AMD EPYC).", "r²SCAN single point (10 atoms, 432 k-points): 80 s on 4 vCPUs (Intel Xeon).", "Together these used 46 vCPU-minutes."]}}